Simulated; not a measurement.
{"formula": "Al4SnO7", "space_group": "Pmn2_1", "property": "lattice thermal conductivity", "of": {"temperature_K": 300}, "method": {"name": "the phonons' Boltzmann equation with three-phonon, four-phonon and isotope scattering, and wave-like tunnelling between branches, on forces from r²SCAN", "program": "The DFT code, phono3py 4.13 and FourPhonon 1.3, with our own scripts for the force constants", "known_error": "In our test of r²SCAN near 300 K on 44 crystals that are bonded in three dimensions, it lay typically 13% above single crystals' measured values and 50% above polycrystals', and one in ten was off by a factor of 2."}, "notes": ["The crystal is taken as perfectly ordered, and any mixing of its elements on one kind of site, as in a solid solution, would usually lower the conductivity, and greatly if their masses differ widely.", "The conductivity is a mean over directions, for the perfect lattice as it is at 0 K, whether or not that survives to this temperature.", "The force constants were fitted to the forces in 70 randomly displaced supercells, with Born charges found by perturbation theory with r²SCAN.", "The strongest bonds set the cubic forces' share, which says little of a loosely held atom.", "The carriers' medians are weighted by the heat that each mode carries, and that of the free path needn't be the product of the other two. These medians follow whichever modes still carry the heat, so more scattering can raise them.", "Branches are counted from the lowest at each wavevector.", "The phonons' mesh has 243 wavevectors, and a listed mode's share of the heat is that of all its equivalent wavevectors together. The modes nearest Γ also stand for the longer waves that the mesh misses, so their shares, and those of the lowest frequencies, depend on the mesh.", "Tunnelling between branches is in the conductivity, and is left out of the shares of the heat and of the medians.", "The grains' walls are taken to scatter every phonon. The values by axis within one grain have the bulk crystal's tunnelling.", "An element's sites are numbered in the order in which the structure lists them.", "Wavevectors q are in the reciprocal axes of the conventional cell.", "The values leave out spin–orbit coupling.", "The remaining notes are on the crystal's structure and ground state.", "The gap in r²SCAN is typically 20 to 30% too narrow, by our tests."], "structure": {"cell": {"a": 12.64, "b": 5.177, "c": 4.966}, "sites": [["Al", "4b", 0.1207, 0.1699, 0], ["Al", "4b", 0.2443, 0.6732, 0.0139], ["Sn", "2a", 0, 0.6663, 0.3401], ["O", "2a", 0, 0.3104, 0.1005], ["O", "4b", 0.1237, 0.8375, 0.0835], ["O", "4b", 0.1479, 0.1957, 0.6646], ["O", "4b", 0.2199, 0.3643, 0.1676]], "relaxed_in": "r²SCAN", "starting_structure": "a calculated one from the Alexandria database"}, "values": {"conductivity_W_per_m_K": 8.0, "conductivity_by_axis_W_per_m_K": {"a": 6.8, "b": 8.6, "c": 8.6}, "isotopically_pure_conductivity_W_per_m_K": 8.1, "conductivity_in_100_nm_grains_W_per_m_K": 4.5, "conductivity_by_axis_within_one_100_nm_grain_W_per_m_K": {"a": 3.4, "b": 4.9, "c": 5.2}, "frequency_below_which_heat_is_carried_in_100_nm_grains_cm-1": {"50%": 76, "90%": 351}, "percent_of_heat_by_the_lowest_three_branches_in_100_nm_grains": 45, "lattice_thermal_diffusivity_mm2_per_s": 3.9, "isochoric_heat_capacity_MJ_per_m3_K": 2.06, "heat_carriers": {"median_free_path_nm": 85, "median_speed_km_per_s": 2.9, "median_lifetime_ps": 28, "percent_of_heat_capacity_that_carries_half_the_heat": 0.59}, "frequency_below_which_heat_is_carried_cm-1": {"50%": 51, "90%": 282}, "percent_of_heat_by_frequency_cm-1": {"0 to 50": 44, "50 to 100": 32, "100 to 150": 3, "150 to 200": 5, "200 to 250": 4, "250 to 300": 3, "300 to 350": 4, "350 to 400": 2, "over 400": 4}, "percent_of_heat_by_branch": {"1": 21, "2": 27, "3": 16, "4": 9, "5": 3, "6": 1, "7 to 72": 24}, "modes_that_carry_the_most_heat": [{"branch": 4, "at": "q = (1/3, 0, 0)", "equivalent_wavevectors": 2, "frequency_cm-1": 50, "speed_km_per_s": 5.0, "lifetime_ps": 55, "percent_of_heat": 4.2}, {"branch": 3, "at": "q = (0, 1/9, 0)", "equivalent_wavevectors": 2, "frequency_cm-1": 43, "speed_km_per_s": 5.6, "lifetime_ps": 60, "percent_of_heat": 4.1}, {"branch": 3, "at": "q = (0, 0, 1/9)", "equivalent_wavevectors": 2, "frequency_cm-1": 43, "speed_km_per_s": 5.2, "lifetime_ps": 56, "percent_of_heat": 3.5}, {"branch": 1, "at": "q = (1/3, 1/9, 1/9)", "equivalent_wavevectors": 8, "frequency_cm-1": 45, "speed_km_per_s": 3.1, "lifetime_ps": 44, "percent_of_heat": 3.3}, {"branch": 2, "at": "q = (1/3, 1/9, 0)", "equivalent_wavevectors": 4, "frequency_cm-1": 41, "speed_km_per_s": 3.4, "lifetime_ps": 60, "percent_of_heat": 3.3}, {"branch": 2, "at": "q = (1/3, 1/9, 1/9)", "equivalent_wavevectors": 8, "frequency_cm-1": 45, "speed_km_per_s": 3.2, "lifetime_ps": 37, "percent_of_heat": 3.0}, {"branch": 2, "at": "q = (1/3, 0, 0)", "equivalent_wavevectors": 2, "frequency_cm-1": 32, "speed_km_per_s": 3.6, "lifetime_ps": 70, "percent_of_heat": 2.8}, {"branch": 2, "at": "q = (0, 1/9, 1/9)", "equivalent_wavevectors": 4, "frequency_cm-1": 37, "speed_km_per_s": 3.3, "lifetime_ps": 63, "percent_of_heat": 2.8}], "heat_capacity_weighted_anharmonic_linewidth_percent_of_frequency": 1.0, "cubic_forces_at_classical_thermal_displacements_percent_of_harmonic": 14, "four_phonon_percent_of_heat_carrying_phonons_scattering": 9, "tunnelling_percent_of_conductivity": 4}, "ground_state": {"method": "r²SCAN", "program": "dft", "energy_above_hull_meV_per_atom": 110, "magnetic_order": "none"}, "notes_on_the_results": {"notes": ["The conductivity would be 10% higher without four-phonon scattering, and unchanged in the relaxation-time approximation.", "Our own correction for the longest sound waves, which phono3py's mesh samples poorly, gives 18% of the conductivity.", "Tunnelling isn't calculated again for the mean values without four-phonon scattering, with one isotope of each element and in grains, but is held at 0.34 W/(m K).", "By the fitted force constants, the lowest optical mode at Γ is 55 cm⁻¹, with 34% of its kinetic energy on Sn, 33% on Al (18% on Al2 and 15% on Al1) and 33% on O (12% on O3 and 12% on O4); and the lowest mode of the waves that double the cell, at q = (1/2, 0, 0), is 37 cm⁻¹, moving the atoms mostly along c, with 34% of its kinetic energy on Sn, 33% on O (10% on O4 and 10% on O3) and 33% on Al (17% on Al2 and 16% on Al1). Under 40 cm⁻¹ the fit can be off by tens of cm⁻¹, and can hide a weak instability.", "A separate calculation of its harmonic spectrum, by frozen waves, found no imaginary mode at its own wavevectors."]}, "run_times": {"this_property": ["Drawing of randomly displaced supercells: 3 s on 4 vCPUs (AMD EPYC).", "r²SCAN single point, 72 runs: from 5 s (72 atoms, 4 k-points) to 24 s (120 atoms, 2×2×2 k-mesh) on 16 vCPUs (AMD EPYC), summing to 14 min.", "r²SCAN single point, 2 runs (72 atoms, 3 k-points): 16 s each on 4 vCPUs (AMD EPYC).", "r²SCAN DFPT permittivity and Born charges with their ground state (24 atoms, 32 k-points, further k-points of its own for the field's response): 15 s on 16 vCPUs (AMD EPYC).", "phono3py and FourPhonon, phonon Boltzmann transport with three-phonon scattering and randomly sampled four-phonon processes, after a fit of force constants to given forces (24 atoms, 243 three-phonon q-points): 8.0 min on 16 vCPUs (AMD EPYC).", "Together these used 6.0 vCPU-hours."]}}